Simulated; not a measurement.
{"material": "amorphous SiO₂/largely crystalline HfO₂ with an oxide layer of 75% Ti and 25% Be", "family": "dipole layers between amorphous silica and largely crystalline hafnia", "design": {"dopant": "Ti", "codopant": "Be", "share": 25}, "added_cations_1e14_per_cm2": {"Be": 1.81, "Ti": 5.44}, "method": "Learned potentials made this structure. NEP89 quenched the two films, and PET-MAD relaxed them, and then, with every mass set to 25 u, melted the middle of the stack at 5000 K, held it at 3200 K for 4.5 ps, cooled it to 1400 K in 9 ps and then to 100 K, and relaxed it. r²SCAN at 500 eV (PAW, Γ point, dipole correction) then relaxed it for up to 12 steps, towards 0.12 eV/Å. Atoms tagged 0 stayed where the potentials put them, and those tagged 2 moved as one body. The undoped stacks' and crystalline oxides' values were calculated beforehand in the DFT code, with the same PAW files. A threshold shift is the vacuum step of a blank, which is the same stack with a layer of HfO₂, less this stack's.", "check_against_measurements": "This method missed its check: for six elements, differences between mean shifts were 0.32 V off, where 0.25 was allowed and predicting no change gives 0.44. That supports a large change's direction, and not its size. The other quantities are unchecked. No measured shift was compared for Be. Measured with Ti alone, in other stacks: about +0.25 V for 1 nm of its oxide (Maeng et al., Applied Physics Letters 96, 082905, 2010).", "limits": "There is no silicon channel, gate metal or fixed charge, and the layer was put at the interface by hand. The potentials have no explicit long-range electrostatics. PET-MAD's energies favour large dipoles more than r²SCAN's do, so it probably exaggerates differences between layers. The slab's free faces can set its gap. The melt's height is fixed by an assumed volume for each oxide, which the added thickness mostly repeats.", "note": "This is one small glass. Its step scatters from glass to glass by 0.6 to 1.2 V, depending on the layer, so only the mean of many is a prediction. A state's shares are as the DFT code divides it among the atoms, and another division would give other shares.", "zero_of_the_shifts": "The blank only adds HfO₂ to HfO₂, which should shift nothing, yet its vacuum step lies 0.26 ± 0.05 V from that of the stack with no layer, for an unknown cause. So the zero of these shifts is unsure by about that much, and those from the blank were mostly more negative than the measured ones. This layer's mean shift is negative from the blank and positive from the stack with no layer, so the calculation doesn't show which way it moves a threshold.", "threshold_shift_of_all_cells_V": {"mean": -0.066, "standard_error": 0.066, "cells": 126, "mean_from_the_stack_with_no_layer": 0.199}, "r2SCAN": {"vacuum_step_hafnia_less_silica_eV": -1.206, "slab_gap_eV": 2.929, "highest_filled_state_shares": {"Si": 0.01, "O": 0.9, "Hf": 0.0, "Ti": 0.0, "Be": 0.08}, "lowest_empty_state_shares": {"Si": 0.01, "O": 0.21, "Hf": 0.02, "Ti": 0.77, "Be": 0.0}, "threshold_shift_V": -0.394, "largest_force_left_eV_per_angstrom": 0.581, "dopants": {"Be": {"effective_coordination_number": 2.49, "oxygen_bond_angstrom": 1.505, "share_of_its_oxygens_on_Si": 0.8, "share_of_its_oxygens_on_Hf": 0.2}, "Ti": {"effective_coordination_number": 4.35, "oxygen_bond_angstrom": 1.878, "share_of_its_oxygens_on_Si": 0.48, "share_of_its_oxygens_on_Hf": 0.48}}, "Si_O_Si_bridges": 40, "oxygens_on_one_Si": 16, "O_O_bonds": 0}, "structure_from_the_learned_potentials": {"cell_angstrom": [10.5, 10.5, 28.0], "elements": "Si Si Si Si O Si O O O O O O O O Si O Si O O O O Si Si O Si O Si Si O Si O Si O O Si O O Si Si O Si O O O Si O Si O O O O O O O O Si O O O Si O O O O O O Si O O O Si O O O O Hf Hf Hf O O Hf O Hf O Hf O O Hf O O Hf Hf O O Hf Hf O O Hf Hf O O O O Hf O O Hf O Hf O O Hf O O O O O O O Hf O O O O Hf Hf O O O O O Hf Hf O O O O O O O O Hf Hf O O Ti Be O Ti Be O O O O O O Ti O O O O Ti O Ti Ti", "tags": "1011010101001010100110011001000000101001000111001101111100101101010111101222222221111221111221211111112211122121212122121112112122111222121222221111111111111111111111", "positions_angstrom": [[5.551, 1.244, 10.679], [0.029, 0.477, 6.014], [4.338, 0.164, 13.135], [1.871, 0.428, 9.653], [0.359, 4.674, 5.375], [8.477, 4.265, 11.276], [9.82, 3.483, 7.397], [5.024, 6.888, 14.225], [0.684, 6.24, 7.585], [1.298, 9.264, 12.14], [0.181, 1.954, 5.363], [3.672, 9.9, 7.666], [10.01, 7.471, 9.896], [10.15, 7.222, 5.386], [4.478, 3.974, 9.297], [7.643, 7.976, 5.464], [10.302, 6.17, 8.943], [6.54, 6.491, 7.262], [8.519, 3.264, 5.094], [5.441, 0.196, 9.441], [2.275, 6.821, 11.084], [5.299, 6.483, 8.274], [2.772, 0.63, 7.065], [2.812, 0.363, 13.681], [2.462, 5.35, 15.945], [7.267, 3.893, 7.316], [9.726, 9.904, 8.535], [3.925, 8.11, 14.078], [4.418, 3.445, 7.766], [9.18, 8.419, 5.891], [9.658, 9.838, 5.215], [4.358, 3.107, 6.195], [4.987, 6.878, 5.183], [2.139, 1.494, 8.293], [1.963, 5.219, 10.831], [1.559, 10.446, 6.223], [0.046, 7.038, 12.461], [0.732, 6.16, 5.955], [6.57, 6.749, 5.674], [5.042, 8.006, 8.977], [3.713, 6.039, 5.846], [9.44, 8.628, 7.51], [3.912, 6.239, 7.45], [5.301, 2.896, 10.303], [4.363, 9.502, 9.065], [2.497, 7.462, 13.627], [8.556, 4.02, 8.271], [9.779, 0.637, 7.459], [4.403, 1.031, 11.776], [5.683, 0.212, 17.176], [2.232, 6.563, 5.453], [9.511, 3.899, 12.488], [5.454, 5.292, 9.353], [7.792, 5.562, 14.717], [8.455, 3.48, 9.829], [9.326, 7.244, 11.389], [7.074, 5.351, 5.023], [8.817, 5.601, 8.594], [4.042, 2.046, 15.764], [9.993, 3.36, 5.786], [0.6, 5.132, 9.922], [1.535, 1.239, 11.004], [3.708, 4.437, 5.498], [0.684, 9.911, 9.217], [3.584, 1.677, 6.106], [1.628, 4.619, 12.29], [7.146, 3.866, 5.692], [3.076, 4.388, 9.962], [3.094, 9.865, 10.023], [8.587, 10.166, 9.612], [1.558, 7.669, 12.306], [5.812, 2.971, 5.462], [9.337, 3.079, 14.871], [0.672, 6.494, 22.924], [7.675, 6.494, 22.917], [4.175, 10.375, 21.446], [5.924, 2.54, 22.547], [7.674, 10.377, 21.448], [5.924, 4.01, 21.154], [9.426, 6.538, 20.961], [9.423, 2.539, 22.553], [5.875, 8.166, 17.24], [4.096, 9.298, 17.406], [9.043, 2.839, 17.786], [7.619, 9.652, 17.122], [5.925, 6.538, 20.961], [9.425, 4.01, 21.163], [2.237, 1.287, 15.433], [2.306, 4.569, 17.418], [4.256, 5.438, 19.304], [6.611, 6.983, 15.514], [7.675, 5.125, 21.444], [7.67, 3.687, 22.974], [0.643, 5.243, 19.3], [0.675, 5.127, 21.449], [7.607, 4.309, 17.567], [0.768, 2.59, 19.016], [3.927, 7.852, 18.793], [0.355, 3.956, 17.562], [2.386, 1.358, 18.894], [2.566, 0.207, 17.161], [6.206, 5.696, 17.054], [2.421, 1.29, 20.964], [2.423, 9.263, 21.163], [9.627, 1.192, 18.894], [0.728, 0.081, 19.407], [7.651, 0.418, 19.184], [0.672, 10.377, 21.449], [5.926, 1.287, 20.964], [5.702, 6.705, 18.82], [2.42, 6.541, 20.966], [7.141, 3.811, 12.113], [4.174, 5.126, 21.445], [6.368, 2.748, 17.521], [4.176, 6.492, 22.919], [0.835, 7.703, 18.608], [9.423, 9.262, 21.158], [4.175, 3.685, 22.972], [4.155, 10.48, 19.284], [5.925, 9.259, 21.157], [5.627, 1.474, 18.875], [1.383, 2.394, 13.707], [7.487, 5.297, 19.294], [0.674, 1.244, 22.924], [6.554, 3.18, 14.828], [9.635, 6.862, 18.85], [2.424, 2.539, 22.549], [7.766, 0.848, 15.678], [7.673, 8.936, 22.974], [0.671, 8.937, 22.975], [2.64, 6.813, 16.638], [3.575, 4.861, 14.953], [2.402, 6.395, 18.674], [2.423, 7.789, 22.551], [4.175, 8.934, 22.973], [0.674, 3.687, 22.977], [7.786, 8.506, 15.514], [7.674, 1.244, 22.923], [9.529, 0.065, 17.224], [4.173, 1.243, 22.918], [2.424, 4.012, 21.16], [9.424, 1.29, 20.967], [5.924, 7.788, 22.547], [9.423, 7.788, 22.547], [6.957, 0.988, 11.404], [8.178, 8.125, 18.432], [5.825, 1.671, 15.613], [5.642, 3.937, 11.794], [4.479, 9.064, 12.867], [7.934, 3.917, 14.002], [4.371, 5.317, 13.775], [0.769, 2.221, 16.451], [0.281, 0.366, 14.659], [8.446, 5.887, 11.243], [3.975, 2.517, 18.947], [0.986, 4.88, 15.292], [3.903, 8.97, 15.429], [0.609, 3.948, 13.641], [9.695, 0.597, 12.203], [8.397, 8.494, 11.808], [5.506, 0.636, 14.132], [9.383, 5.434, 17.356], [1.0, 0.501, 12.638], [4.674, 4.738, 12.462], [8.356, 10.296, 11.391], [9.588, 1.271, 15.688]]}, "structure_after_r2SCAN": {"cell_angstrom": [10.5, 10.5, 28.0], "elements": "Si Si Si Si O Si O O O O O O O O Si O Si O O O O Si Si O Si O Si Si O Si O Si O O Si O O Si Si O Si O O O Si O Si O O O O O O O O Si O O O Si O O O O O O Si O O O Si O O O O Hf Hf Hf O O Hf O Hf O Hf O O Hf O O Hf Hf O O Hf Hf O O Hf Hf O O O O Hf O O Hf O Hf O O Hf O O O O O O O Hf O O O O Hf Hf O O O O O Hf Hf O O O O O O O O Hf Hf O O Ti Be O Ti Be O O O O O O Ti O O O O Ti O Ti Ti", "tags": "1011010101001010100110011001000000101001000111001101111100101101010111101222222221111221111221211111112211122121212122121112112122111222121222221111111111111111111111", "positions_angstrom": [[5.585, 1.147, 10.618], [0.029, 0.477, 6.014], [4.374, -0.121, 12.956], [1.871, 0.397, 9.642], [0.359, 4.674, 5.375], [8.434, 4.136, 11.292], [9.82, 3.483, 7.397], [5.136, 6.419, 13.631], [0.684, 6.24, 7.585], [1.253, 9.059, 12.02], [0.181, 1.954, 5.363], [3.672, 9.9, 7.666], [10.033, 7.376, 9.937], [10.15, 7.222, 5.386], [4.521, 3.936, 9.283], [7.643, 7.976, 5.464], [10.31, 6.118, 8.936], [6.54, 6.491, 7.262], [8.519, 3.264, 5.094], [5.483, 0.126, 9.374], [2.228, 6.615, 10.976], [5.299, 6.483, 8.274], [2.772, 0.63, 7.065], [2.872, -0.049, 13.572], [2.344, 5.229, 15.726], [7.267, 3.893, 7.316], [9.726, 9.904, 8.535], [4.118, 7.716, 13.673], [4.418, 3.445, 7.766], [9.18, 8.419, 5.891], [9.658, 9.838, 5.215], [4.358, 3.107, 6.195], [4.987, 6.878, 5.183], [2.139, 1.494, 8.293], [1.926, 5.021, 10.706], [1.559, 10.446, 6.223], [0.041, 6.839, 12.45], [0.732, 6.16, 5.955], [6.57, 6.749, 5.674], [5.042, 7.981, 8.982], [3.713, 6.039, 5.846], [9.44, 8.628, 7.51], [3.912, 6.239, 7.45], [5.352, 2.795, 10.232], [4.36, 9.466, 9.047], [2.569, 7.241, 13.441], [8.556, 4.02, 8.271], [9.779, 0.637, 7.459], [4.429, 0.901, 11.701], [5.586, -0.453, 16.947], [2.232, 6.563, 5.453], [9.485, 3.67, 12.448], [5.457, 5.277, 9.353], [7.688, 5.089, 14.733], [8.415, 3.431, 9.807], [9.312, 7.107, 11.403], [7.074, 5.351, 5.023], [8.817, 5.601, 8.594], [4.086, 1.574, 15.681], [9.993, 3.36, 5.786], [0.558, 4.973, 9.822], [1.518, 1.141, 11.021], [3.708, 4.437, 5.498], [0.691, 9.882, 9.189], [3.584, 1.677, 6.106], [1.624, 4.278, 12.088], [7.146, 3.866, 5.692], [3.074, 4.266, 9.855], [3.1, 9.837, 10.004], [8.579, 10.098, 9.612], [1.534, 7.473, 12.2], [5.812, 2.971, 5.462], [9.423, 2.639, 14.796], [0.449, 5.617, 22.756], [7.452, 5.616, 22.749], [3.952, 9.498, 21.278], [5.701, 1.662, 22.379], [7.451, 9.5, 21.28], [5.701, 3.133, 20.986], [9.204, 5.661, 20.793], [9.2, 1.662, 22.385], [5.729, 7.429, 17.245], [3.856, 8.363, 17.178], [8.974, 2.016, 17.425], [7.508, 8.983, 16.98], [5.702, 5.66, 20.793], [9.202, 3.133, 20.995], [2.285, 0.817, 15.331], [1.916, 4.34, 17.071], [4.004, 4.586, 19.126], [6.283, 6.438, 15.397], [7.452, 4.247, 21.276], [7.447, 2.81, 22.806], [0.498, 4.452, 19.217], [0.452, 4.249, 21.281], [7.431, 3.56, 17.174], [0.533, 1.79, 19.028], [3.787, 7.063, 18.774], [0.238, 3.215, 17.616], [2.157, 0.483, 18.681], [2.535, -0.551, 16.851], [6.029, 4.974, 16.865], [2.198, 0.413, 20.796], [2.2, 8.386, 20.995], [9.428, 0.427, 18.752], [0.495, -0.748, 19.211], [7.459, -0.398, 18.996], [0.449, 9.5, 21.282], [5.703, 0.41, 20.796], [5.49, 5.804, 18.686], [2.198, 5.664, 20.798], [7.115, 3.629, 12.143], [3.951, 4.248, 21.277], [6.286, 2.007, 17.591], [3.953, 5.614, 22.752], [0.581, 6.93, 18.574], [9.2, 8.384, 20.99], [3.952, 2.807, 22.804], [3.911, 9.641, 19.074], [5.702, 8.382, 20.989], [5.386, 0.647, 18.726], [1.465, 2.069, 13.683], [7.319, 4.525, 19.075], [0.451, 0.367, 22.756], [6.752, 2.716, 15.137], [9.368, 6.049, 18.71], [2.201, 1.662, 22.382], [7.766, 0.27, 15.48], [7.45, 8.058, 22.806], [0.448, 8.06, 22.807], [2.583, 6.645, 16.571], [3.681, 4.799, 14.988], [2.188, 5.778, 18.63], [2.2, 6.912, 22.383], [3.952, 8.057, 22.806], [0.451, 2.81, 22.809], [7.508, 7.892, 15.338], [7.451, 0.367, 22.755], [9.426, -0.608, 17.035], [3.95, 0.365, 22.751], [2.201, 3.134, 20.993], [9.201, 0.413, 20.799], [5.702, 6.91, 22.379], [9.2, 6.911, 22.379], [6.978, 0.924, 11.371], [8.136, 7.432, 18.165], [5.815, 1.084, 15.592], [5.626, 3.602, 11.766], [4.56, 8.806, 12.536], [7.975, 3.497, 14.014], [4.303, 4.977, 13.601], [0.95, 1.659, 16.519], [0.298, 0.013, 14.55], [8.417, 5.754, 11.28], [3.71, 1.674, 18.715], [1.059, 4.901, 14.751], [4.35, 8.275, 15.168], [0.657, 3.644, 13.466], [9.672, 0.483, 12.18], [8.39, 8.368, 11.803], [5.557, 0.272, 13.972], [9.258, 4.62, 17.237], [0.979, 0.282, 12.607], [4.487, 4.159, 12.409], [8.336, 10.167, 11.394], [9.493, 0.773, 15.636]]}, "run_times": ["melt and quench of 2 cells with the learned potential PET-MAD, 64 runs (166 atoms): 2,324 to 5,666 s each on 4 vCPUs (AMD EPYC, Intel Xeon).", "r²SCAN relaxation, 128 runs (166 atoms): 115 to 806 s each on 16 vCPUs (AMD EPYC, Intel Xeon).", "HSE06 single point, 4 runs (166 atoms): 637 to 804 s each on 16 vCPUs (AMD EPYC, Intel Xeon)."]}